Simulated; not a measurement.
{"formula": "ScPtIn2", "space_group": "Cmcm", "property": "Bader charges", "method": {"name": "r²SCAN, with Bader's analysis of the density", "program": "our DFT code", "known_error": "In our tests on over 100 crystals, our DFT code's and VASP's mean charges of an element differed by 0.01 e in the median, and by about 0.3 e at most, in perchlorates, where our DFT code's match a calculation with all the electrons."}, "notes": ["A Bader charge is not an oxidation state: in a salt it's usually smaller, and in an alloy it also counts how the atoms share the space.", "Our own script averages the atoms' charges, and gives any maximum of the density on a bond between two like atoms of a non-metal or metalloid to those atoms.", "Electrons between the atoms, as in an electride, count as an atom's unless the density has a maximum there.", "The values leave out spin–orbit coupling."], "structure": {"cell": {"a": 4.268, "b": 10.137, "c": 7.63}, "sites": [["Sc", "4c", 0, 0.0722, 0.25], ["Pt", "4c", 0, 0.7844, 0.25], ["In", "8f", 0, 0.3638, 0.0478]], "relaxed_in": "r²SCAN", "starting_structure": "a calculated one from the Alexandria database"}, "values": {"mean_charges_e": {"Sc": 1.59, "Pt": -1.77, "In": 0.09}, "mean_basin_volumes_Å3": {"Sc": 12.8, "Pt": 26.5, "In": 21.6}}, "ground_state": {"method": "r²SCAN", "program": "our DFT code", "energy_above_hull_meV_per_atom": 39, "magnetic_order": "none"}, "run_times": {"this_property": ["Our DFT code, r²SCAN single point with Bader charges (8 atoms, 540 k-points): 16 s on 4 vCPUs (AMD EPYC)."]}}